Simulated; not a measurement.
{"formula": "MgBeSn2P4", "space_group": "I-4", "property": "Seebeck coefficient against doping and temperature", "of": {"carriers": "electrons"}, "method": {"name": "Boltzmann equation at a constant relaxation time, on r²SCAN's bands with spin–orbit coupling", "program": "The DFT code and BoltzTraP2 26.3.1", "known_error": "In our only tests with gaps over 1 eV in r²SCAN, on three oxides and TiCoSb, whose gaps reach 2.2 eV, it fell short of all 14 measured coefficients, typically by a third."}, "notes": ["BoltzTraP2 interpolated the bands from 375 k-points that symmetry leaves distinct, and misses further points near the edges by about 1 meV.", "Each mass is that of one parabolic band with as many electrons and the same conductivity or Seebeck coefficient.", "The values without an axis are for grains of all orientations side by side.", "While one sign of carrier conducts, the coefficient depends on how the relaxation time changes with energy, and not on its length. The second set of values has scattering in proportion to the density of states, which in doped crystals missed measurements by more, nearly always falling short, and sometimes had the wrong sign.", "Doping only moves the Fermi level in the static crystal's bands, which is crude at 10²¹ per cm³. Phonon drag and polarons are left out, and whether the crystal can be so doped or so heated isn't calculated.", "The remaining notes are on the crystal's structure and ground state.", "The gap in r²SCAN is typically 20 to 30% too narrow, by our tests."], "values": {"net_doping_per_cm3": [1e+18, 1e+19, 1e+20, 1e+21], "seebeck_coefficient_microvolt_per_K": {"300 K": [-422, -238, -119, -57], "600 K": [-585, -391, -223, -108], "900 K": [-681, -484, -298, -147]}, "seebeck_coefficient_with_scattering_by_density_of_states_microvolt_per_K": {"300 K": [-335, -148, -16, -20], "600 K": [-452, -257, -90, -39], "900 K": [-538, -341, -160, -65]}, "seebeck_coefficient_by_axis_microvolt_per_K": {"a": {"300 K": [-425, -241, -123, -59], "600 K": [-591, -397, -229, -110], "900 K": [-686, -490, -302, -148]}, "c": {"300 K": [-409, -223, -99, -38], "600 K": [-551, -357, -189, -91], "900 K": [-646, -450, -266, -136]}}, "conductivity_over_relaxation_time_1e18_per_ohm_m_s": {"300 K": [0.091, 0.88, 7.0, 46], "600 K": [0.067, 0.66, 5.9, 45], "900 K": [0.054, 0.54, 5.2, 43]}, "conductivity_over_relaxation_time_by_axis_1e18_per_ohm_m_s": {"a": {"300 K": [0.11, 1.1, 8.7, 62], "600 K": [0.084, 0.83, 7.6, 60], "900 K": [0.07, 0.7, 6.7, 58]}, "c": {"300 K": [0.053, 0.5, 3.4, 14], "600 K": [0.032, 0.31, 2.6, 14], "900 K": [0.022, 0.22, 2.0, 14]}}, "undoped_seebeck_coefficient_microvolt_per_K": {"900 K": -84}, "undoped_seebeck_coefficient_with_scattering_by_density_of_states_microvolt_per_K": {"900 K": -313}, "undoped_seebeck_coefficient_by_axis_microvolt_per_K": {"a": {"900 K": -207}, "c": {"900 K": 359}}, "undoped_conductivity_over_relaxation_time_1e18_per_ohm_m_s": {"900 K": 0.0015}, "undoped_conductivity_over_relaxation_time_by_axis_1e18_per_ohm_m_s": {"a": {"900 K": 0.0017}, "c": {"900 K": 0.00095}}, "undoped_carriers_of_each_sign_per_cm3": {"900 K": 1.5e+16}, "fermi_level_above_the_conduction_band_bottom_eV": {"300 K": [-0.06, 0.01, 0.11, 0.27], "600 K": [-0.2, -0.07, 0.06, 0.26], "900 K": [-0.38, -0.2, -0.01, 0.23]}, "conductivity_mass_in_electron_masses": {"300 K": [0.31, 0.32, 0.4, 0.61], "600 K": [0.42, 0.43, 0.48, 0.63], "900 K": [0.52, 0.52, 0.55, 0.65]}, "seebeck_mass_in_electron_masses": {"300 K": [0.57, 0.61, 0.96, 1.9], "600 K": [1.0, 1.0, 1.3, 2.0], "900 K": [1.4, 1.4, 1.5, 2.0]}, "highest_power_factor_over_relaxation_time_1e10_W_per_m_K2_s": {"300 K": 15, "600 K": 53, "900 K": 94}, "doping_at_that_power_factor_per_cm3": {"300 K": 1e+21, "600 K": 1e+21, "900 K": 1e+21}, "seebeck_coefficient_at_that_power_factor_microvolt_per_K": {"300 K": -57, "600 K": -108, "900 K": -147}, "with_a_coefficient_of_at_least_100_microvolt_per_K": {"highest_power_factor_over_relaxation_time_1e10_W_per_m_K2_s": {"300 K": 12}, "doping_at_that_power_factor_per_cm3": {"300 K": 2e+20}, "seebeck_coefficient_at_that_power_factor_microvolt_per_K": {"300 K": -101}}, "gap_of_these_bands_eV": 1.43}, "structure": {"cell": {"a": 5.613, "c": 11.34}, "sites": [["Mg", "2a", 0, 0, 0], ["Be", "2c", 0, 0.5, 0.25], ["Sn", "2b", 0, 0, 0.5], ["Sn", "2d", 0, 0.5, 0.75], ["P", "8g", 0.2251, 0.2739, 0.1346]], "relaxed_in": "r²SCAN", "starting_structure": "a calculated one from the Open Quantum Materials Database"}, "ground_state": {"method": "r²SCAN", "program": "dft", "energy_above_hull_meV_per_atom": 30, "magnetic_order": "none"}, "notes_on_the_results": {"notes": ["The bands have a gap of 1.43 eV, against a gap of 1.45 eV without spin–orbit coupling.", "Within 0.3 eV of their bottom, the conduction bands have minima at the zone-boundary point k = (0.5, 0.5, 0) (2 valleys), at Γ (one valley, 0.07 eV higher), at the zone-boundary point k = (0, 0, 1) (one valley, 0.10 eV higher), at Γ (one valley, 0.17 eV higher) and further off at other points. Here k is in the reciprocal axes of the conventional cell. Valleys with a barrier of under 15 meV between them count as one.", "The undoped values hang on the gap, and the coefficient above all on the assumption that electrons and holes have the same relaxation time. At 900 K they hold only for a perfect crystal, since a real one's defects can outnumber so few carriers. At 300 and 600 K the gap is too wide for the sums to give them.", "The highest power factor is sought among the dopings of 10¹⁷ to 10²¹ per cm³ that give the coefficient the carriers' own sign, and leave the Fermi level within 0.5 eV of the gap. At 300, 600 and 900 K it is still rising at one of those limits. At 300 K its coefficient is under 100 μV/K in size, so the carriers' own conduction of heat would leave a poor thermoelectric."]}, "run_times": {"this_property": ["r²SCAN+SOC single point with band energies, 3 runs (8 atoms, 4×4×4 k-mesh): from 10 s (bands at 34 k-points) to 23 s (bands at 223 k-points) on 16 vCPUs (AMD EPYC), summing to 53 s.", "r²SCAN+SOC single point with band energies (8 atoms, 4×4×4 k-mesh, bands at 3 k-points): 12 s on 4 vCPUs (AMD EPYC).", "BoltzTraP2, band interpolation and Boltzmann transport (8 atoms, 16 bands, 375 irreducible k-points): 18 s on 4 vCPUs (AMD EPYC).", "BoltzTraP2, band interpolation and search for valleys (8 atoms, 16 bands, 375 irreducible k-points): 18 s on 4 vCPUs (AMD EPYC).", "Together these used 17 vCPU-minutes."]}}